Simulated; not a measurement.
{"formula": "Ca2NiB10", "space_group": "Pbam", "property": "optical response and colour of a metal", "method": {"name": "r²SCAN", "program": "dft", "known_error": "In our tests on 21 metals, its reflectance near 633 nm missed the measured one by 4 percentage points in the median, but by 19 to 28 in copper, TiN and AuAl₂, and in an earlier test by 38 in VN."}, "notes": ["The spectrum is that of independent particles, without local fields or spin–orbit coupling. The free electrons' damping isn't calculated, but taken as 0.1 eV. The transitions between bands are smeared by 0.1 eV, and their lifetimes, which would smooth peaks and dips, are left out.", "A reflectance is a flat surface's at normal incidence, and the colour is that of its mirror reflection in daylight. They and ε are means over polarisations. The film is free-standing and has that mean ε, and the sunlight is AM1.5G. The sphere is far smaller than the wavelength, and a value for a range is a mean over photon energy.", "The lowest plasmon is taken as the first energy at which ε₁ rises through zero with an ε₂ under 2, or under 5 if that zero is sharp. The strongest peak of energy loss can lie far higher. Over 8 eV ε₁ often grazes zero, so the plasmon can be many eV wide, and another zero could have counted. Its energy hasn't been tested against measurement."], "values": {"unscreened_plasma_energy_of_free_electrons_eV": 1.5, "least_unscreened_plasma_energy_over_polarisations_eV": 1.14, "polarisation_of_plasmon_and_onset": "along c", "lowest_plasmon_eV": 19.13, "interband_onset_eV": null, "reflectance_percent": {"450 nm": 40, "550 nm": 47, "633 nm": 46, "650 nm": 46}, "permittivity_at_633_nm": {"ε1": 10, "ε2": 18}, "interband_ε2": {"0.5 eV": 5.6, "0.75 eV": 2.7, "1 eV": 2.8, "1.25 eV": 5.5, "1.5 eV": 13, "2 eV": 18, "3 eV": 8.8, "5 eV": 5.5}, "colour_CIELAB": {"L*": 74, "a*": -3, "b*": 7, "C*": 7}, "sunlight_absorbed_by_an_opaque_piece_percent": 59, "daylight_through_a_10_nm_film_percent": 28, "width_of_hyperbolic_range_eV": 0.12, "absorption_of_a_small_sphere_in_water_um2_per_um3": {"400 to 700 nm": 15, "700 to 1350 nm": 2.6}, "mean_interband_ε2_from_800_to_2500_nm": 5.4}, "structure": {"cell": {"a": 5.584, "b": 11.112, "c": 4.176}, "sites": [["Ca", "4g", 0.1911, 0.3642, 0], ["Ni", "2b", 0, 0, 0.5], ["B", "4h", 0.0251, 0.186, 0.5], ["B", "4h", 0.1275, 0.5417, 0.5], ["B", "4h", 0.1668, 0.6984, 0.5], ["B", "8i", 0.1961, 0.1125, 0.2022]], "relaxed_in": "r²SCAN", "starting_structure": "a calculated one from the Alexandria database"}, "ground_state": {"method": "r²SCAN", "program": "dft", "energy_above_hull_meV_per_atom": 7, "magnetic_order": "none"}, "notes_on_the_results": {"notes": ["The free electrons' plasma energy is 1.50 eV (1.1 along a, 1.4 along b and 1.8 along c). The plasmon is given for light polarised along c, where the crystal conducts best. That polarisation's ε₁ first rises through zero at 0.72 eV, but with an ε₂ of 4.4 that is too damped to count as a plasmon. With such a loss a zero counts only if its width is under a fifth of its energy, and this one's width is 0.22 eV, which depends on the assumed damping. The lowest zero that is sharp, or has little loss, is the plasmon at 19.13 eV.", "Up to 8 eV, the mean ε₂ of the transitions between bands has local peaks of 18 at 2.0 eV and 7.2 at 6.1 eV. For light polarised along c, the ε₂ of the transitions between bands is already over 1 at 0.3 eV, the lowest energy that is looked at, so no onset is given. A clear window, in which it stays under 1 just above the plasmon, is looked for only where the plasmon lies under 5 eV.", "At 633 nm, by axis, ε is 7.9 + 22i along a, 12 + 23i along b and 11 + 8.2i along c. Depending on the polarisation, it reflects 51% along a, 51% along b and 35% along c, a contrast of 16 points.", "The absorption of a small sphere of it in water has no strong, clear peak between 0.5 and 5 eV, but rises to 37 μm² per μm³ by 5 eV. The sphere's plasmon needs ε₁ near −3.5 and a small ε₂.", "From 0.47 eV to 0.59 eV the crystal is hyperbolic: ε₁ is negative for one polarisation and positive for another, and in both larger in size than ε₂. The loss matters least at 0.50 eV, where ε is 8.0 + 5.6i along a, 4.0 + 6.0i along b and −15 + 10i along c. Its lower end is set by the positive ε₁, and just beyond it ε is 6.5 + 6.7i along a. Its upper end is set by the negative ε₁, and just beyond it ε is −6.2 + 6.5i along c."]}, "run_times": {"this_property": ["r²SCAN single point with independent-particle optics (26 atoms, 240 k-points, 120-point k-mesh for the optics, 187 bands, k·p interpolation between the k-points): 45 s on 16 vCPUs (AMD EPYC)."]}}